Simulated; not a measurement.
{"film": "amorphous In–Ga–Zn oxide (In:Ga:Zn = 10:1:1)", "defect": "an oxygen vacancy", "method": "Plane-wave PAW DFT in VASP 6.6.1, with the potentials In_d, Ga_d_GW, Zn, O and H, at 450 eV, in a periodic amorphous cell of about 72 metal atoms, made self-consistent at the one k-point (¼, ¼, ¼). Each run begins with a rough one in PBEsol, which in a charged cell gives a BRMIX warning, as it starts from neutral atoms. Every run is a single point at a structure that r²SCAN relaxed in our DFT code, in a cell that a learned potential had quenched. A defect's structure is a minimum from a search about one site. It needn't be the lowest there, nor its charge the stable one. The cell has one defect for about 100 O, and a uniform background cancels any charge. Its O are matched to the perfect film's by the least movement, which also names any vacant site, and a distance from the defect is from the nearest of that site and its H. r²SCAN and LAK are meta-GGAs, and HSE06 is a screened hybrid. A quadrupole coupling, as NMR sees it, is C_Q = eQV_zz/h, where V_zz is the largest principal value in size of the electric field gradient at the nucleus, with the atoms at rest and no spin. η is that tensor's asymmetry, from 0 to 1, and near 1 the sign of C_Q means little. Q is 2.85783 for ²H, −25.58 for ¹⁷O, 772 for ¹¹⁵In, 107 for ⁷¹Ga and 122 for ⁶⁷Zn, in mb (Pyykkö, Mol. Phys. 116, 1328, 2018), the last good to 8%. The cores are frozen, so their polarisation is left out. The atoms described are any H, any hydroxyl's O, the nearest metal to any H on metal and, where electrons are trapped, the nearby metal or pair of metals whose spheres gain most s electrons in r²SCAN. Beside an H, those must also match the metals that hold the electrons in our DFT code. If that leaves no O or no metal, the most changed one is added, which is that within 4 Å whose 1s level the defect moves most, up or down. In, Ga and Zn count as bonded to O within 2.65, 2.35 and 2.5 Å, and to H within 2.45, 2.2 and 2.25, and H to O within 1.3.", "film's_making": "The film is modelled by 7 cubic, periodic and stoichiometric cells of 177 atoms, with no surface and no hydrogen of their own. A learned potential cooled each from a melt, at 30 K/ps from 1,900 to 700 K, at no pressure. Most compositions were cooled more slowly, but those like this one then tend to crystallise. 1 more of this film's cells was dropped for beginning to crystallise. r²SCAN relaxed the cells to zero pressure, though a cube keeps a shear stress of about 1 GPa, and aged them: it put a vacancy (neutral, and +2) or a proton at each O, or a hydride beside each metal atom, relaxed, undid that and relaxed again, and kept any form that was over 0.04 eV lower with no O–O or metal–metal bond. A wider search can still find lower ones. A sputtered or ALD film isn't made so, and its structure may differ.", "known_errors": "Against PySCF's r²SCAN with all electrons in 11 small molecules, the gradients at In, Ga and Zn were on average 10 to 12% too small with the usual potentials, and 2 to 4% with semicore ones, which free the next s and p shells. With either they were about 4% too small at O, and 3% too large at H. In four cells of amorphous InGaZnO₄, semicore potentials raised In's by 10%, Ga's by 9% and Zn's by 4%. No value here is corrected for that. In five defects' cells with the usual potentials, a cutoff of 600 eV or four k-points moved an element's in r²SCAN by under 1% on average. No larger cell was tried, and no second code has repeated a film.", "lab_check": "Against seven measured couplings of Zn, Ga and O in crystalline oxides and hydroxides, r²SCAN's median miss was 20%, which misses our bar of 15%, LAK's 20% and HSE06's 18%. r²SCAN's were 20 to 26% too small at three Ga, 43% at the one Zn, and up to 17% too large at three O. With semicore potentials, which we tried afterwards, its median miss was 18%. We found none at In or H, or in a film.", "series": "Quadrupole couplings: oxygen vacancies in amorphous In–Ga–Zn oxide (In:Ga:Zn = 10:1:1)", "cell": {"name": "cell 3, site 114", "atoms_with_no_defect": "In60 Ga6 Zn6 O105", "side_Å": 13.24, "film's_density_g/cm³": 6.57}, "charge": "+2", "metals_about_the_vacant_site_in_the_perfect_film": "In4", "atoms_within_4_Å_of_the_defect_or_described_below,_by_their_numbers_in_this_cell,_xyz_in_Å": "the vacant site: 0.00 0.00 0.00; O 133: 1.42 -1.20 0.40; O 143: -1.34 1.04 1.21; In 42: -1.27 1.23 -1.12; In 7: 0.80 1.59 1.45; O 105: 0.51 2.41 -0.42; In 30: -1.94 -0.94 1.64; O 139: -1.19 -2.47 0.48; In 51: 2.33 -1.07 -1.44; O 162: -2.50 -0.35 -1.66; O 134: 0.32 -1.79 -2.41; In 34: -1.58 -2.26 -1.54; O 172: 1.82 0.41 2.71; O 157: -0.41 1.30 -3.00; In 35: 0.67 -2.85 1.54; O 137: 2.10 0.64 -2.66; O 86: 3.48 0.43 -0.10; O 129: -0.46 -1.74 3.07; In 49: 3.31 -0.89 1.49; O 141: -2.24 2.98 -0.61; In 33: 1.90 2.62 -1.97; O 158: -3.86 -0.40 0.89", "nuclei": [{"nucleus": "¹⁷O of atom 143", "is": "the most changed O within 4 Å", "neighbours_(and_how_many_O_each_metal_has)": "In at 2.11 Å (5 O), In at 2.23 Å (4 O), In at 2.25 Å (5 O), In at 2.34 Å (5 O)", "from_the_defect_Å": 2.09, "in_the_perfect_film": "In at 2.06 Å (5 O), In at 2.08 Å (6 O), In at 2.18 Å (5 O)", "moved_from_there_Å": 0.77, "in_the_perfect_film_in_r²SCAN": {"C_Q_MHz": 4.52, "η": 0.93}, "C_Q_MHz": {"r²SCAN": -2.53, "LAK": -2.5, "HSE06": -2.6}, "η": {"r²SCAN": 0.58, "LAK": 0.48, "HSE06": 0.66}}, {"nucleus": "¹¹⁵In of atom 7", "is": "the most changed metal within 4 Å", "neighbours": "O at 2.00, 2.06, 2.11 and 2.23 Å; nearest metal In at 3.28 Å", "from_the_defect_Å": 2.29, "in_the_perfect_film": "O at 2.04, 2.12, 2.15, 2.18 and 2.18 Å; nearest metal In at 3.22 Å", "moved_from_there_Å": 0.26, "in_the_perfect_film_in_r²SCAN": {"C_Q_MHz": 238, "η": 0.57}, "C_Q_MHz": {"r²SCAN": -404, "LAK": -400, "HSE06": -429}, "η": {"r²SCAN": 0.4, "LAK": 0.4, "HSE06": 0.4}}], "other_atoms_within_4_Å": {"columns": "the atom (and its neighbours), its distance from the defect in Å, C_Q in MHz in the perfect film in r²SCAN, the same here in r²SCAN, LAK and HSE06, and η here in r²SCAN", "rows": ["O 133 (In3, was In3Ga) 1.90 -1.94 -3.16 -2.90 -3.39 0.40", "In 42 (5 O) 2.09 -132 295 292 312 0.56", "O 105 (In4) 2.50 2.70 -1.50 -1.39 -1.61 0.68", "In 30 (5 O, was 6 O) 2.71 -233 -132 -130 -141 0.53", "O 139 (In3) 2.78 5.84 5.61 5.20 5.91 0.16", "In 51 (6 O, was 5 O) 2.94 -339 -221 -220 -233 0.52", "O 162 (In4) 3.02 1.81 3.34 3.09 3.54 0.66", "O 134 (In4) 3.02 -2.39 -2.52 -2.34 -2.70 0.56", "In 34 (5 O) 3.16 189 174 171 183 0.10", "O 172 (In4, was In3) 3.29 -3.31 -3.86 -3.62 -4.06 0.65", "O 157 (In3) 3.29 4.11 4.26 3.93 4.52 0.74", "In 35 (6 O) 3.31 158 75 73 77 0.92", "O 137 (In4) 3.45 3.73 -2.49 -2.36 -2.64 0.81", "O 86 (In2Ga) 3.51 4.52 3.14 2.87 3.30 0.62", "O 129 (In3Ga) 3.56 -1.49 1.84 1.59 2.03 0.31", "In 49 (6 O, was 5 O) 3.74 -282 -317 -316 -334 0.67", "O 141 (In4) 3.78 3.87 -2.52 -2.44 -2.61 0.58", "In 33 (5 O) 3.79 291 316 312 330 0.07", "O 158 (In3) 3.98 4.52 3.66 3.28 3.95 0.65"]}, "run_times": ["r²SCAN ground state, with core levels and field gradients, in VASP, 2 runs (176 to 177 atoms): 609 to 698 s each on 16 vCPUs (AMD EPYC, Intel Xeon).", "LAK ground state, with core levels and field gradients, in VASP (176 atoms): 1,161 s on 16 vCPUs (Intel Xeon).", "HSE06 ground state, with core levels and field gradients, in VASP (176 atoms): 4,606 s on 16 vCPUs (AMD EPYC)."]}